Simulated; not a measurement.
{"formula": "Y2Zn4Al3", "space_group": "Cmce", "property": "Bader charges", "method": {"name": "r²SCAN, with Bader's analysis of the density", "program": "our DFT code", "known_error": "In our tests on over 100 crystals, our DFT code's and VASP's mean charges of an element differed by 0.01 e in the median, and by about 0.3 e at most, in perchlorates, where our DFT code's match a calculation with all the electrons."}, "notes": ["Sites are numbered by element in the order of the structure's list, and are given only where an element's atoms differ by 0.05 e or more.", "A Bader charge is not an oxidation state: in a salt it's usually smaller, and in an alloy it also counts how the atoms share the space.", "Our own script averages the atoms' charges, and gives any maximum of the density on a bond between two like atoms of a non-metal or metalloid to those atoms.", "Electrons between the atoms, as in an electride, count as an atom's unless the density has a maximum there."], "values": {"mean_charges_e": {"Y": 1.55, "Zn": -1.08, "Al": 0.41}, "charges_of_unlike_sites_e": {"Zn1": -1.17, "Zn2": -0.98, "Al1": 0.66, "Al2": 0.28}, "mean_basin_volumes_Å3": {"Y": 16.6, "Zn": 21.4, "Al": 15.5}}, "structure": {"cell": {"a": 5.721, "b": 15.257, "c": 7.584}, "sites": [["Y", "8f", 0, 0.1049, 0.4013], ["Zn", "8e", 0.25, 0.4346, 0.25], ["Zn", "8f", 0, 0.1731, 0.0155], ["Al", "4a", 0, 0, 0], ["Al", "8e", 0.25, 0.2674, 0.25]], "relaxed_in": "r²SCAN", "starting_structure": "a calculated one from the Alexandria database"}, "ground_state": {"method": "r²SCAN", "program": "our DFT code", "energy_above_hull_meV_per_atom": 94, "magnetic_order": "none"}, "run_times": {"this_property": ["Our DFT code, r²SCAN single point with Bader charges (18 atoms, 320 k-points): 36 s on 16 vCPUs (Intel Xeon)."]}}